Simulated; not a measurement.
{"formula": "SrYF5", "space_group": "P4/mmm", "property": "electric field gradients and quadrupole couplings", "method": {"name": "r²SCAN", "program": "dft", "known_error": "In our tests on 74 crystals, 83 quadrupole couplings of various elements lay typically 10% from the measured ones, and within 25% four times in five, though small ones can be far off."}, "notes": ["The gradients are for atoms at rest. Vzz is the tensor's principal value of largest size. A coupling is the size of eQVzz/h, for the isotope's tabulated quadrupole moment Q (Stone, IAEA, INDC(NDS)-0833, 2021). A site's number counts its element's sites in the structure's order.", "The remaining notes are on the crystal's structure and ground state.", "The gap of a halide in r²SCAN is typically 25 to 35% too narrow, by our tests."], "caution": "The crystal's structure or ground state is in some doubt; see the notes after the results.", "values": {"sites": {"Sr": {"Vzz_1e21_V_per_m2": 1.52, "asymmetry": 0.0, "Vzz_axis": "along c", "isotope": "87Sr", "quadrupole_coupling_size_MHz": 11.2, "highest_NQR_line_MHz": 1.87}, "Y": {"Vzz_1e21_V_per_m2": 1.74, "asymmetry": 0.0}, "F1": {"Vzz_1e21_V_per_m2": -3.11, "asymmetry": 0.0}, "F2": {"Vzz_1e21_V_per_m2": 1.0, "asymmetry": 0.66}}}, "structure": {"cell": {"a": 3.796, "c": 6.307}, "sites": [["Sr", "1a", 0, 0, 0], ["Y", "1d", 0.5, 0.5, 0.5], ["F", "1c", 0.5, 0.5, 0], ["F", "4i", 0, 0.5, 0.3025]], "relaxed_in": "r²SCAN", "starting_structure": "a calculated one from the Alexandria database"}, "ground_state": {"method": "r²SCAN", "program": "dft", "energy_above_hull_meV_per_atom": 59, "magnetic_order": "none"}, "notes_on_the_results": {"notes": ["The remaining notes are on the crystal's structure and ground state.", "Another structure of this formula, one built by analogy with a form of BaYF₅, in space group C2/c, lies 43 meV per atom below the crystal."]}, "run_times": {"this_property": ["r²SCAN single point with electric field gradients (7 atoms, 392 k-points): 5 s on 4 vCPUs (AMD EPYC)."]}}